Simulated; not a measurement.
{"formula": "Ti4PS5", "space_group": "C2/m", "property": "optical response and colour of a metal", "method": {"name": "r²SCAN", "program": "dft", "known_error": "In our tests on 21 metals, its reflectance near 633 nm missed the measured one by 4 percentage points in the median, but by 19 to 28 in copper, TiN and AuAl₂, and in an earlier test by 38 in VN."}, "notes": ["The spectrum is that of independent particles, without local fields or spin–orbit coupling. The free electrons' damping isn't calculated, but taken as 0.1 eV. The transitions between bands are smeared by 0.1 eV, and their lifetimes, which would smooth peaks and dips, are left out.", "A reflectance is a flat surface's at normal incidence, and the colour is that of its mirror reflection in daylight. They and ε are means over polarisations. The film is free-standing and has that mean ε, and the sunlight is AM1.5G. The sphere is far smaller than the wavelength, and a value for a range is a mean over photon energy.", "The lowest plasmon is taken as the first energy at which ε₁ rises through zero with an ε₂ under 2, or under 5 if that zero is sharp. The strongest peak of energy loss can lie far higher. Over 8 eV ε₁ often grazes zero, so the plasmon can be many eV wide, and another zero could have counted. Its energy hasn't been tested against measurement."], "structure": {"cell": {"a": 15.041, "b": 3.459, "c": 7.009, "beta": 101.7}, "sites": [["Ti", "4i", 0.1676, 0, 0.0812], ["Ti", "4i", 0.498, 0, 0.7541], ["P", "2a", 0, 0, 0], ["S", "2c", 0, 0, 0.5], ["S", "4i", 0.3317, 0, 0.1721], ["S", "4i", 0.3358, 0, 0.6791]], "relaxed_in": "r²SCAN", "starting_structure": "a calculated one from the Alexandria database"}, "values": {"unscreened_plasma_energy_of_free_electrons_eV": 3.16, "least_unscreened_plasma_energy_over_polarisations_eV": 1.89, "polarisation_of_plasmon_and_onset": "in the direction in which the crystal conducts best", "lowest_plasmon_eV": 20.67, "interband_onset_eV": null, "reflectance_percent": {"450 nm": 35, "550 nm": 37, "633 nm": 37, "650 nm": 37}, "permittivity_at_633_nm": {"ε1": 3.5, "ε2": 9.8}, "interband_ε2": {"0.5 eV": 19, "0.75 eV": 19, "1 eV": 17, "1.25 eV": 13, "1.5 eV": 12, "2 eV": 9.5, "3 eV": 8.2, "5 eV": 7.8}, "colour_CIELAB": {"L*": 67, "a*": -1, "b*": 2, "C*": 2}, "sunlight_absorbed_by_an_opaque_piece_percent": 56, "daylight_through_a_10_nm_film_percent": 41, "width_of_hyperbolic_range_eV": 0.0, "absorption_of_a_small_sphere_in_water_um2_per_um3": {"400 to 700 nm": 18, "700 to 1350 nm": 9.6}, "mean_interband_ε2_from_800_to_2500_nm": 16}, "ground_state": {"method": "r²SCAN", "program": "dft", "energy_above_hull_meV_per_atom": 69, "magnetic_order": "none"}, "notes_on_the_results": {"notes": ["The free electrons' plasma energy is 3.16 eV (4.2 at 4° from a, 3.0 along b and 1.9 nearly perpendicular to the ab plane). The plasmon is given for light polarised in the direction in which the crystal conducts best. That polarisation's ε₁ first rises through zero at 1.35 eV, but with an ε₂ of 12 that is too damped to count as a plasmon. The lowest zero that is sharp, or has little loss, is the plasmon at 20.67 eV.", "Up to 8 eV, the mean ε₂ of the transitions between bands has a local peak of 9.3 at 4.4 eV. For light polarised in the direction in which the crystal conducts best, the ε₂ of the transitions between bands is already over 1 at 0.3 eV, the lowest energy that is looked at, so no onset is given. A clear window, in which it stays under 1 just above the plasmon, is looked for only where the plasmon lies under 5 eV.", "At 633 nm, by axis, ε is 1.4 + 11i nearly perpendicular to the bc plane, 4.0 + 7.5i at 6° from c and 5.1 + 11i along b. Depending on the polarisation, the reflectance runs from 31 to 41%, a contrast of 10 points.", "The absorption of a small sphere of it in water has no strong, clear peak between 0.5 and 5 eV, but rises to 53 μm² per μm³ by 5 eV. The sphere's plasmon needs ε₁ near −3.5 and a small ε₂.", "From 7.00 eV to 7.72 eV, ε₁ is negative for one polarisation and positive for another, and that is the widest of several such stretches. But to count as hyperbolic it has to be larger in size than ε₂ in both, and no such range is 0.05 eV wide. Within that stretch it comes nearest at 7.36 eV, where ε is −0.46 + 3.7i at 20° from a and 0.48 + 3.8i at 32° from c."]}, "run_times": {"this_property": ["r²SCAN single point with independent-particle optics (10 atoms, 405 k-points, 118 bands, k·p interpolation between the k-points): 35 s on 16 vCPUs (AMD EPYC)."]}}